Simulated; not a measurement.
{"material": "amorphous Ge₂As₃Se₅", "defect": "holes trapped by the film itself, singly and as a closed-shell pair", "method": "These results are calculated by density functional theory, in the hybrid HSE06 unless a key names another functional. The film is modelled by 6 periodic cells, with no surface, which were chosen from 10 for a low energy and a wide gap. First a learned NEP potential quenched them from the melt at about 0.5 K/ps under 0.3 GPa, and the learned PET-MAD-S 1.6 annealed those. r²SCAN then aged each by keeping whichever of over 100 local disturbances lowered it, and r²SCAN+rVV10 relaxed it to zero stress. Plain r²SCAN then relaxed its atoms once more. Each site is one cell, with the deepest trap that was found in it at each charge. A pair can lie elsewhere than a single carrier, or switch several bonds, so U needn't be one trap's. A plane-wave PAW code relaxed each charge at fixed volume and spin, first in r²SCAN (500 eV) from distorted starts and from the neighbouring charges' structures, and then in HSE06 (450 eV) from the best of those, at Γ. Spin–orbit coupling and zero-point motion are left out. Charged cells have Kumagai and Oba's correction, and vertical levels that of Gake et al., both in our own code, with the film's dielectric constants from perturbation theory in r²SCAN, at Γ in one to three of its cells.", "known_error": "The cell's size and the search weren't tested for this film. In oxides and nitrides each moved a site's level in HSE06 by about 0.2 eV, which is as large as many of these depths. A pair of carriers is seldom located here, and counts as trapped even where it isn't located.", "check_against_measurements": "Only one quantity was checked in a chalcogenide glass. In As₂Se₃, HSE06's U of a trapped electron or hole averaged −0.39 eV, with a standard deviation of 0.31 over 12 values, against −0.72 for native defects from photoconductivity. That has the right sign, but misses our bar of 0.3 eV, and the measured defects needn't be these.", "definitions": "A level is the Fermi level at which two relaxed charges are equal in energy, whatever barrier lies between them. A vertical level keeps the atoms of its first charge, and has no attraction between electron and hole. Each method's edges are its own highest filled and lowest empty levels of the same cell with nothing added. They can be tail states, and they and the film's own traps can lie on the miscoordinated atoms that a fast quench leaves. U is the level at which a charge gains an electron less that at which it loses one. A carrier counts as spread if under about half of it lies in a sphere of 15 atoms' volume. So small a cell can't hold a shallow, hydrogen-like state. A state with no unpaired electron is spin-restricted. Each method has its own state of each charge, which is the lowest that it found, except that one with a spread carrier has to be 0.7 eV lower to count. Charges that weren't tried can be lower, as the film itself can trap further carriers. A bond is any contact within 0.45 Å of the covalent radii's sum that no third atom bridges at over 80°. An atom's spin or share is that in its Voronoi cell.", "charges_tried": ["+2", "+1", "0"], "site": "6 of 6", "the_host_cells_atoms_by_number_of_bonds_in_r2scan": {"As": {"3": 30}, "Ge": {"2": 1, "3": 4, "4": 15}, "Se": {"2": 46, "3": 4}}, "structure_before_relaxing_made_from_the_r2scan_host": {"lattice_angstrom": [[13.815, 0.039, 0.106], [0.039, 14.004, 0.002], [0.118, -0.002, 14.655]], "positions_angstrom": {"As1": [2.29, 2.67, 13.88], "As2": [9.23, 10.46, 11.16], "As3": [7.93, 1.63, 14.01], "As4": [10.25, 3.71, 13.1], "As5": [9.76, 10.12, 6.75], "As6": [3.33, 11.2, 2.93], "As7": [1.01, 7.09, 10.97], "As8": [1.52, 0.71, 6.71], "As9": [3.0, 8.91, 3.91], "As10": [1.91, 3.77, 11.67], "As11": [7.56, 5.85, 1.48], "As12": [11.09, 4.23, 5.8], "As13": [8.24, -0.46, 12.7], "As14": [13.72, 2.97, 14.61], "As15": [0.49, 9.29, 9.85], "As16": [8.28, 2.77, 11.84], "As17": [6.67, -0.06, 3.84], "As18": [5.27, 4.17, 7.15], "As19": [9.42, 2.41, 5.45], "As20": [10.25, 5.49, 3.79], "As21": [13.48, 8.14, 12.93], "As22": [0.04, 0.48, 14.79], "As23": [9.65, 0.78, 11.07], "As24": [1.98, 8.98, 6.15], "As25": [8.92, 7.85, 1.16], "As26": [11.63, 1.89, 12.07], "As27": [9.31, 3.61, 8.98], "As28": [0.67, 0.71, 2.52], "As29": [13.77, 3.13, 2.46], "As30": [13.09, 14.24, 7.75], "Ge31": [3.05, 13.79, 10.39], "Ge32": [2.0, 10.82, 14.29], "Ge33": [5.1, 5.33, 3.6], "Ge34": [11.5, 3.49, 10.19], "Ge35": [12.16, 10.8, 3.92], "Ge36": [6.29, 11.47, 4.11], "Ge37": [12.26, 7.61, 1.43], "Ge38": [9.74, 12.46, 3.62], "Ge39": [11.06, 9.26, 8.74], "Ge40": [2.84, 2.9, 4.31], "Ge41": [4.91, 11.12, 13.33], "Ge42": [1.76, 11.43, 6.49], "Ge43": [6.2, 11.95, 9.77], "Ge44": [0.89, 2.22, 9.96], "Ge45": [11.56, 2.13, 2.65], "Ge46": [5.27, 3.74, 0.26], "Ge47": [7.06, 8.5, 9.01], "Ge48": [2.99, 11.93, 8.56], "Ge49": [4.28, 5.7, 9.89], "Ge50": [7.98, 11.01, 0.46], "Se51": [0.63, 7.21, 14.81], "Se52": [11.32, 5.34, 11.66], "Se53": [5.5, 1.59, 13.99], "Se54": [1.19, 11.4, 1.8], "Se55": [2.71, 12.69, 4.69], "Se56": [6.06, 12.34, 0.26], "Se57": [4.2, 3.54, 10.99], "Se58": [6.6, 6.05, 9.61], "Se59": [0.15, 10.48, 12.89], "Se60": [3.1, 12.66, 13.2], "Se61": [2.99, 1.45, 2.4], "Se62": [0.78, 2.62, 5.48], "Se63": [9.76, 5.39, 7.43], "Se64": [0.64, 8.75, 4.17], "Se65": [9.34, 8.16, 10.16], "Se66": [11.54, 10.82, 10.53], "Se67": [5.65, 7.14, 2.2], "Se68": [13.04, 8.05, 8.24], "Se69": [6.98, 5.23, 13.92], "Se70": [2.76, 1.72, 8.52], "Se71": [13.62, 0.09, 10.12], "Se72": [8.05, 12.76, 5.53], "Se73": [12.51, 6.18, 3.33], "Se74": [2.77, 5.24, 3.96], "Se75": [7.77, 8.9, 14.06], "Se76": [9.86, 12.17, 13.95], "Se77": [4.65, 2.31, 5.71], "Se78": [10.75, 6.7, 14.63], "Se79": [10.95, 8.96, 5.03], "Se80": [13.34, 3.65, 8.7], "Se81": [3.35, 7.21, 11.47], "Se82": [11.73, 9.9, 1.61], "Se83": [2.77, 9.63, 9.3], "Se84": [6.37, 5.61, 5.57], "Se85": [5.19, 11.54, 7.68], "Se86": [8.47, 14.08, 2.23], "Se87": [8.01, 8.51, 6.69], "Se88": [3.12, 4.7, 0.04], "Se89": [5.84, 3.31, 2.54], "Se90": [8.19, 10.48, 2.8], "Se91": [11.21, 0.93, 4.72], "Se92": [13.23, 11.91, 7.06], "Se93": [3.28, 5.47, 7.71], "Se94": [11.46, 0.37, 1.02], "Se95": [5.83, 10.15, 11.34], "Se96": [3.78, 9.27, 14.37], "Se97": [5.53, 14.01, 10.61], "Se98": [8.52, 11.84, 9.31], "Se99": [9.74, 3.61, 2.36], "Se100": [9.51, 1.58, 7.71]}}, "gap_in_hse06_ev": 1.82, "gap_in_r2scan_ev": 1.35, "levels": [{"charges": "+2/+1", "above_valence_edge_in_hse06_ev": 0.26, "below_conduction_edge_in_hse06_ev": 1.56, "above_valence_edge_in_r2scan_ev": 0.04}, {"charges": "+1/0", "above_valence_edge_in_hse06_ev": 0.28, "below_conduction_edge_in_hse06_ev": 1.54, "above_valence_edge_in_r2scan_ev": 0.11}, {"charges": "+2/0", "above_valence_edge_in_hse06_ev": 0.27, "below_conduction_edge_in_hse06_ev": 1.55, "above_valence_edge_in_r2scan_ev": 0.08}], "vertical_levels": [{"from_charge": "+2", "to_charge": "+1", "above_valence_edge_in_hse06_ev": 0.73, "below_conduction_edge_in_hse06_ev": 1.09}, {"from_charge": "+1", "to_charge": "+2", "above_valence_edge_in_hse06_ev": -0.11, "below_conduction_edge_in_hse06_ev": 1.93, "notes_on_hse06": ["Here it lies within the valence band."]}, {"from_charge": "+1", "to_charge": "0", "above_valence_edge_in_hse06_ev": 0.75, "below_conduction_edge_in_hse06_ev": 1.07}], "u_by_charge_in_hse06_ev": {"+1": 0.01}, "states_in_hse06": [{"charge": "+2", "unpaired_electrons": 0, "carriers": "paired, and not located", "lowest_of_the_charges_tried_at_fermi_levels": "below 0.26 eV", "correction_included_in_hse06_ev": 0.44, "shortest_new_or_shortened_bonds_of_the_film": ["As6–Ge36 at 2.82 Å"], "other_minima": [{"uncorrected_energy_over_this_in_hse06_ev": 0.2, "unpaired_electrons": 0}], "unpaired_electrons_tried_in_either_method": [0], "starts": {"HSE06": 3, "r²SCAN": 14}, "largest_force_ev_per_angstrom": 0.039, "relaxed_positions_of_atoms_that_moved_over_0.15_angstrom": {"As2": [9.27, 10.68, 11.03], "As6": [3.24, 11.1, 3.03], "As9": [2.82, 8.8, 3.92], "As17": [6.54, 0.04, 4.13], "As24": [1.81, 8.97, 6.17], "As25": [8.76, 7.97, 1.02], "Ge31": [3.11, 13.63, 10.41], "Ge35": [12.09, 10.55, 3.97], "Ge36": [5.87, 12.03, 2.66], "Ge37": [12.15, 7.53, 1.37], "Ge38": [9.68, 12.81, 3.65], "Ge39": [11.18, 9.43, 8.73], "Ge41": [4.84, 10.96, 13.09], "Ge43": [6.31, 11.75, 9.36], "Ge47": [7.39, 8.24, 9.16], "Ge50": [7.86, 10.98, 0.35], "Se51": [0.49, 7.03, 14.76], "Se58": [6.72, 6.01, 9.76], "Se59": [0.0, 10.35, 13.02], "Se60": [2.94, 12.55, 13.12], "Se64": [0.46, 8.72, 4.17], "Se65": [9.57, 8.31, 10.28], "Se66": [11.59, 11.01, 10.48], "Se67": [5.52, 7.14, 2.11], "Se75": [7.66, 8.94, 13.86], "Se76": [9.79, 12.24, 14.16], "Se78": [10.58, 6.76, 14.56], "Se79": [10.89, 8.72, 5.14], "Se83": [2.83, 9.52, 9.07], "Se85": [5.14, 11.65, 7.35], "Se86": [8.18, 14.41, 2.44], "Se87": [7.9, 8.65, 6.87], "Se90": [7.78, 10.54, 2.71], "Se95": [6.13, 9.68, 10.57], "Se97": [5.57, 13.52, 10.69], "Se98": [8.66, 11.92, 9.07]}}, {"charge": "+1", "unpaired_electrons": 1, "carriers": "bound", "lowest_of_the_charges_tried_at_fermi_levels": "above 0.26 eV and below 0.28 eV", "correction_included_in_hse06_ev": 0.09, "atoms_with_most_spin": [{"atom": "Ge36", "spin": 0.24, "bonds": "Se at 2.48, Se at 2.54, As at 2.60 Å"}, {"atom": "As17", "spin": 0.18, "bonds": "Se at 2.35, Se at 2.36, Ge at 2.60 Å"}, {"atom": "Se86", "spin": 0.11, "bonds": "As at 2.35, Ge at 2.48 Å"}], "other_minima": [{"uncorrected_energy_over_this_in_hse06_ev": 0.13, "unpaired_electrons": 1}], "unpaired_electrons_tried_in_either_method": [1], "starts": {"HSE06": 9, "r²SCAN": 9}, "largest_force_ev_per_angstrom": 0.029, "relaxed_positions_of_atoms_that_moved_over_0.15_angstrom": {"As2": [9.25, 10.66, 11.02], "As6": [3.03, 11.23, 2.83], "As9": [2.81, 8.95, 3.79], "As17": [6.65, -0.13, 4.02], "As24": [1.83, 8.99, 6.05], "As25": [8.81, 7.91, 1.05], "Ge31": [3.09, 13.57, 10.39], "Ge35": [12.21, 10.44, 3.92], "Ge36": [6.01, 11.59, 3.0], "Ge37": [12.14, 7.46, 1.31], "Ge38": [9.81, 12.79, 3.69], "Ge39": [11.17, 9.4, 8.71], "Ge41": [4.92, 10.92, 13.35], "Ge43": [6.29, 11.75, 9.32], "Ge47": [7.37, 8.25, 9.16], "Ge48": [3.02, 11.86, 8.42], "Se51": [0.51, 7.04, 14.7], "Se54": [0.9, 11.51, 1.75], "Se56": [5.99, 12.3, 0.56], "Se58": [6.7, 6.03, 9.77], "Se64": [0.46, 8.61, 4.08], "Se65": [9.55, 8.28, 10.27], "Se66": [11.57, 10.98, 10.46], "Se72": [8.18, 12.92, 5.59], "Se73": [12.4, 6.1, 3.24], "Se75": [7.71, 9.0, 13.96], "Se78": [10.57, 6.68, 14.51], "Se79": [10.93, 8.66, 5.16], "Se82": [11.66, 9.72, 1.62], "Se83": [2.82, 9.5, 8.99], "Se85": [5.14, 11.62, 7.29], "Se86": [8.36, 14.37, 2.45], "Se87": [7.88, 8.66, 6.87], "Se95": [6.12, 9.7, 10.56], "Se96": [3.57, 9.22, 14.61], "Se97": [5.55, 13.54, 10.61], "Se98": [8.66, 11.91, 9.05]}}, {"charge": "0", "unpaired_electrons": 0, "lowest_of_the_charges_tried_at_fermi_levels": "above 0.28 eV", "other_minima": [{"uncorrected_energy_over_this_in_hse06_ev": 0.2, "unpaired_electrons": 0}], "unpaired_electrons_tried_in_either_method": [0], "starts": {"HSE06": 3, "r²SCAN": 3}, "largest_force_ev_per_angstrom": 0.016}], "converged_relaxations_on_16_vcpus": {"HSE06": {"count": 15, "median_seconds": 446, "longest_seconds": 756}, "r²SCAN": {"count": 26, "median_seconds": 84, "longest_seconds": 121}}}